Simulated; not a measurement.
{"material": "amorphous SiO₂/largely crystalline HfO₂ with an oxide layer of 75% Ga and 25% Nb", "family": "dipole layers between amorphous silica and largely crystalline hafnia", "design": {"dopant": "Nb", "codopant": "Ga", "share": 75}, "added_cations_1e14_per_cm2": {"Ga": 5.44, "Nb": 1.81}, "method": "Learned potentials made this structure. NEP89 quenched the two films, and PET-MAD relaxed them, and then, with every mass set to 25 u, melted the middle of the stack at 5000 K, held it at 3200 K for 4.5 ps, cooled it to 1400 K in 9 ps and then to 100 K, and relaxed it. r²SCAN at 500 eV (PAW, Γ point, dipole correction) then relaxed it for up to 12 steps, towards 0.12 eV/Å. Atoms tagged 0 stayed where the potentials put them, and those tagged 2 moved as one body. The undoped stacks' and crystalline oxides' values were calculated beforehand in the DFT code, with the same PAW files. A threshold shift is the vacuum step of a blank, which is the same stack with a layer of HfO₂, less this stack's.", "check_against_measurements": "This method missed its check: for six elements, differences between mean shifts were 0.32 V off, where 0.25 was allowed and predicting no change gives 0.44. That supports a large change's direction, and not its size. The other quantities are unchecked. No measured shift was compared for Ga. No measured shift was compared for Nb.", "limits": "There is no silicon channel, gate metal or fixed charge, and the layer was put at the interface by hand. The potentials have no explicit long-range electrostatics. PET-MAD's energies favour large dipoles more than r²SCAN's do, so it probably exaggerates differences between layers. The slab's free faces can set its gap. The melt's height is fixed by an assumed volume for each oxide, which the added thickness mostly repeats.", "note": "This is one small glass. Its step scatters from glass to glass by 0.6 to 1.2 V, depending on the layer, so only the mean of many is a prediction. A state's shares are as the DFT code divides it among the atoms, and another division would give other shares.", "zero_of_the_shifts": "The blank only adds HfO₂ to HfO₂, which should shift nothing, yet its vacuum step lies 0.26 ± 0.05 V from that of the stack with no layer, for an unknown cause. So the zero of these shifts is unsure by about that much, and those from the blank were mostly more negative than the measured ones.", "threshold_shift_of_all_cells_V": {"mean": 0.107, "standard_error": 0.062, "cells": 126, "mean_from_the_stack_with_no_layer": 0.369}, "r2SCAN": {"vacuum_step_hafnia_less_silica_eV": -1.007, "slab_gap_eV": 2.599, "highest_filled_state_shares": {"O": 0.96, "Si": 0.0, "Hf": 0.04, "Nb": 0.0, "Ga": 0.0}, "lowest_empty_state_shares": {"O": 0.33, "Si": 0.01, "Hf": 0.03, "Nb": 0.59, "Ga": 0.04}, "threshold_shift_V": -0.916, "largest_force_left_eV_per_angstrom": 0.07, "dopants": {"Ga": {"effective_coordination_number": 4.0, "oxygen_bond_angstrom": 1.87, "share_of_its_oxygens_on_Si": 0.17, "share_of_its_oxygens_on_Hf": 0.83}, "Nb": {"effective_coordination_number": 5.47, "oxygen_bond_angstrom": 1.988, "share_of_its_oxygens_on_Si": 0.17, "share_of_its_oxygens_on_Hf": 0.83}}, "Si_O_Si_bridges": 44, "oxygens_on_one_Si": 8, "O_O_bonds": 0}, "structure_from_the_learned_potentials": {"cell_angstrom": [10.5, 10.5, 29.0], "elements": "O O O O O Si O Si O O O O Si O Si O Si O Si O O O O Si O Si Si Si O Si O O O Si O Si Si O Si Si O O Si O O Si O Si O O O O O O O Si Si O O O O Si O O O O O O Si O O Si O O O O Hf O Hf Hf Hf Hf O O O O O O O Hf O O O O O O Hf O Hf Hf O O O O O O Hf O O O O Hf O Hf O O O Hf O Hf O O O O Hf O O O O O Hf Hf Hf O O Hf Hf O O Hf O Hf Hf Hf O O O Nb Ga O O O Ga O Ga O O O O Nb O Ga Ga O Ga O", "tags": "1110100010101001100111111110100100011111110100100011001110100000010000101121112222212122212111212212111121221121212122222211221222121111121121121111111111111111111111", "positions_angstrom": [[4.017, 1.947, 10.277], [2.718, 7.768, 9.921], [5.91, 5.395, 11.44], [7.817, 4.798, 8.041], [0.796, 4.031, 12.018], [1.522, 1.25, 6.29], [5.402, 3.393, 7.784], [4.64, 0.647, 6.421], [6.307, 9.604, 12.91], [2.52, 8.545, 5.47], [4.082, 4.741, 9.789], [1.077, 5.396, 6.771], [4.356, 0.568, 9.476], [9.558, 6.74, 8.002], [8.636, 4.002, 6.885], [9.519, 1.148, 9.61], [2.007, 6.79, 10.938], [3.071, 0.876, 6.176], [10.462, 2.067, 8.644], [5.834, 7.891, 11.048], [0.792, 7.556, 11.646], [7.744, 6.729, 9.967], [5.392, 1.791, 12.518], [0.447, 4.372, 10.46], [10.458, 1.605, 12.136], [0.139, 8.853, 12.404], [5.317, 9.27, 11.634], [1.106, 8.886, 6.187], [9.915, 8.254, 13.684], [4.436, 5.568, 5.789], [0.708, 10.421, 5.727], [0.78, 3.016, 9.678], [4.964, 9.688, 5.788], [10.241, 6.297, 6.583], [1.336, 2.779, 5.685], [6.98, 2.097, 12.832], [4.316, 5.14, 11.322], [7.908, 1.334, 11.737], [3.975, 2.303, 11.871], [9.382, 0.836, 11.223], [3.27, 6.269, 11.84], [9.474, 4.901, 10.043], [2.011, 4.146, 6.317], [9.631, 9.736, 11.455], [1.316, 8.785, 7.814], [4.153, 4.334, 8.269], [2.547, 1.863, 12.511], [5.995, 3.208, 6.26], [0.04, 7.7, 5.805], [4.352, 5.691, 7.41], [1.44, 5.572, 10.061], [7.582, 6.708, 12.784], [7.597, 3.036, 6.154], [9.241, 5.176, 5.915], [2.973, 10.241, 9.338], [1.073, 2.589, 12.763], [6.853, 6.705, 11.304], [9.753, 3.099, 7.626], [1.336, 9.762, 12.962], [5.626, 4.54, 5.395], [3.855, 8.33, 7.709], [4.02, 8.399, 6.079], [4.667, 7.1, 5.343], [5.421, 1.825, 5.656], [1.115, 1.322, 7.835], [5.43, 10.31, 10.42], [2.792, 3.655, 7.67], [5.012, 0.698, 8.006], [2.661, 8.774, 8.731], [3.067, 4.83, 5.275], [3.978, 3.866, 12.206], [8.626, 5.834, 8.971], [4.98, 7.997, 15.365], [3.008, 7.253, 17.135], [2.207, 1.997, 23.724], [0.465, 6.619, 18.113], [3.662, 9.607, 19.731], [4.612, 7.892, 19.054], [7.457, 8.395, 23.297], [2.205, 5.808, 22.201], [0.456, 8.396, 23.299], [0.457, 3.144, 23.299], [7.457, 6.922, 21.909], [1.824, 9.54, 15.788], [0.456, 9.646, 21.714], [9.276, 6.502, 20.193], [0.457, 1.673, 21.909], [5.708, 7.25, 23.723], [0.457, 4.396, 21.716], [9.426, 5.803, 16.88], [9.204, 9.689, 23.67], [4.23, 0.088, 14.783], [2.28, 7.834, 20.07], [4.771, 2.142, 16.778], [9.206, 1.997, 23.722], [6.207, 10.371, 16.709], [3.957, 8.395, 23.3], [7.456, 1.672, 21.908], [7.568, 7.337, 19.672], [5.706, 5.808, 22.201], [5.045, 3.127, 19.075], [8.15, 5.939, 15.188], [6.036, 5.974, 20.044], [9.824, 0.606, 16.899], [2.206, 7.248, 23.725], [7.864, 0.69, 18.468], [5.705, 0.559, 22.198], [9.206, 7.248, 23.724], [5.348, 0.306, 19.862], [2.157, 0.388, 19.945], [3.954, 4.394, 21.718], [0.266, 7.855, 19.707], [7.456, 9.646, 21.713], [2.86, 9.15, 13.981], [3.954, 9.645, 21.716], [2.226, 1.912, 17.2], [2.204, 9.69, 23.673], [2.206, 0.56, 22.199], [0.457, 6.923, 21.91], [9.206, 0.56, 22.198], [5.706, 1.999, 23.724], [5.706, 4.44, 23.675], [9.043, 8.829, 19.15], [10.342, 1.928, 19.121], [7.456, 3.144, 23.299], [3.956, 1.672, 21.91], [7.135, 1.3, 14.308], [3.956, 6.921, 21.913], [7.454, 4.395, 21.716], [2.203, 4.439, 23.676], [5.113, 8.597, 17.218], [9.207, 5.809, 22.2], [8.432, 9.618, 17.312], [0.97, 9.087, 18.117], [2.458, 7.304, 14.642], [3.485, 3.616, 17.727], [3.947, 6.098, 15.457], [9.206, 4.438, 23.672], [3.801, 10.103, 17.7], [6.289, 4.648, 18.586], [5.707, 9.69, 23.672], [0.982, 0.669, 18.221], [6.027, 1.434, 18.303], [3.956, 3.144, 23.3], [6.94, 8.241, 17.921], [4.936, 5.186, 17.221], [9.665, 7.994, 16.418], [6.255, 10.224, 14.668], [0.944, 4.134, 15.574], [0.529, 5.981, 15.604], [7.88, 5.879, 18.188], [2.744, 4.442, 15.998], [3.158, 6.661, 18.921], [7.441, 3.594, 13.104], [8.459, 7.582, 14.368], [7.428, 3.079, 17.95], [0.89, 2.848, 14.334], [2.817, 4.919, 19.054], [7.669, 9.06, 15.212], [1.172, 7.864, 16.414], [9.983, 3.832, 16.813], [9.104, 2.237, 17.809], [6.998, 5.167, 13.855], [3.886, 9.151, 12.298], [3.535, 0.857, 16.329], [5.282, 5.364, 14.311]]}, "structure_after_r2SCAN": {"cell_angstrom": [10.5, 10.5, 29.0], "elements": "O O O O O Si O Si O O O O Si O Si O Si O Si O O O O Si O Si Si Si O Si O O O Si O Si Si O Si Si O O Si O O Si O Si O O O O O O O Si Si O O O O Si O O O O O O Si O O Si O O O O Hf O Hf Hf Hf Hf O O O O O O O Hf O O O O O O Hf O Hf Hf O O O O O O Hf O O O O Hf O Hf O O O Hf O Hf O O O O Hf O O O O O Hf Hf Hf O O Hf Hf O O Hf O Hf Hf Hf O O O Nb Ga O O O Ga O Ga O O O O Nb O Ga Ga O Ga O", "tags": "1110100010101001100111111110100100011111110100100011001110100000010000101121112222212122212111212212111121221121212122222211221222121111121121121111111111111111111111", "positions_angstrom": [[4.026, 1.936, 10.257], [2.709, 7.747, 9.904], [5.888, 5.328, 11.45], [7.817, 4.798, 8.041], [0.742, 3.984, 12.03], [1.522, 1.25, 6.29], [5.402, 3.393, 7.784], [4.64, 0.647, 6.421], [6.186, 9.528, 12.911], [2.52, 8.545, 5.47], [4.072, 4.732, 9.785], [1.077, 5.396, 6.771], [4.341, 0.549, 9.469], [9.558, 6.74, 8.002], [8.636, 4.002, 6.885], [9.489, 1.142, 9.58], [2.002, 6.774, 10.932], [3.071, 0.876, 6.176], [10.462, 2.067, 8.644], [5.774, 7.816, 11.038], [0.777, 7.531, 11.632], [7.719, 6.697, 9.974], [5.32, 1.725, 12.531], [0.436, 4.356, 10.472], [10.388, 1.555, 12.087], [0.078, 8.807, 12.391], [5.214, 9.178, 11.629], [1.106, 8.886, 6.187], [9.816, 8.182, 13.632], [4.436, 5.568, 5.789], [0.708, 10.421, 5.727], [0.776, 3.004, 9.682], [4.964, 9.688, 5.788], [10.241, 6.297, 6.583], [1.336, 2.779, 5.685], [6.92, 1.991, 12.829], [4.29, 5.1, 11.327], [7.837, 1.232, 11.714], [3.927, 2.26, 11.854], [9.322, 0.78, 11.18], [3.256, 6.241, 11.839], [9.475, 4.9, 10.038], [2.011, 4.146, 6.317], [9.602, 9.685, 11.404], [1.316, 8.785, 7.814], [4.153, 4.334, 8.269], [2.486, 1.809, 12.443], [5.995, 3.208, 6.26], [0.04, 7.7, 5.805], [4.352, 5.691, 7.41], [1.445, 5.539, 10.073], [7.526, 6.635, 12.788], [7.597, 3.036, 6.154], [9.241, 5.176, 5.915], [2.947, 10.245, 9.325], [1.011, 2.512, 12.725], [6.818, 6.652, 11.308], [9.753, 3.099, 7.626], [1.27, 9.692, 13.0], [5.626, 4.54, 5.395], [3.855, 8.33, 7.709], [4.02, 8.399, 6.079], [4.667, 7.1, 5.343], [5.421, 1.825, 5.656], [1.115, 1.322, 7.835], [5.355, 10.238, 10.432], [2.792, 3.655, 7.67], [5.012, 0.698, 8.006], [2.661, 8.774, 8.731], [3.067, 4.83, 5.275], [3.919, 3.821, 12.188], [8.626, 5.834, 8.971], [4.797, 7.807, 15.346], [2.84, 7.027, 17.112], [2.007, 1.675, 23.678], [0.278, 6.406, 18.083], [3.498, 9.378, 19.691], [4.469, 7.683, 19.006], [7.257, 8.072, 23.251], [2.005, 5.486, 22.156], [0.256, 8.073, 23.253], [0.257, 2.822, 23.253], [7.257, 6.599, 21.863], [1.696, 9.338, 15.77], [0.256, 9.324, 21.668], [9.08, 6.277, 20.169], [0.257, 1.351, 21.863], [5.508, 6.927, 23.677], [0.257, 4.074, 21.67], [9.279, 5.583, 16.88], [9.004, 9.366, 23.624], [4.123, -0.08, 14.77], [2.109, 7.611, 20.013], [4.666, 1.961, 16.755], [9.006, 1.675, 23.677], [6.065, 10.197, 16.7], [3.757, 8.072, 23.254], [7.256, 1.35, 21.863], [7.383, 7.131, 19.663], [5.506, 5.486, 22.155], [4.913, 2.924, 19.043], [8.044, 5.776, 15.166], [5.86, 5.729, 19.99], [9.672, 0.394, 16.858], [2.006, 6.926, 23.679], [7.731, 0.474, 18.481], [5.505, 0.237, 22.152], [9.006, 6.925, 23.678], [5.187, 0.067, 19.844], [1.958, 0.105, 19.903], [3.754, 4.072, 21.672], [0.086, 7.617, 19.702], [7.256, 9.323, 21.667], [2.768, 8.959, 13.99], [3.754, 9.322, 21.67], [2.106, 1.717, 17.169], [2.004, 9.367, 23.627], [2.006, 0.237, 22.154], [0.257, 6.6, 21.864], [9.006, 0.237, 22.152], [5.506, 1.676, 23.678], [5.506, 4.118, 23.629], [8.89, 8.603, 19.133], [10.245, 1.719, 19.054], [7.256, 2.822, 23.253], [3.756, 1.35, 21.864], [7.066, 1.195, 14.305], [3.756, 6.599, 21.867], [7.254, 4.073, 21.67], [2.003, 4.117, 23.63], [4.981, 8.419, 17.179], [9.007, 5.486, 22.154], [8.296, 9.405, 17.309], [0.785, 8.853, 18.067], [2.326, 7.102, 14.596], [3.353, 3.42, 17.704], [3.813, 5.893, 15.42], [9.006, 4.115, 23.626], [3.655, 9.915, 17.673], [6.163, 4.434, 18.526], [5.507, 9.368, 23.626], [0.858, 0.448, 18.151], [5.894, 1.225, 18.309], [3.756, 2.822, 23.254], [6.788, 8.06, 17.903], [4.797, 4.986, 17.177], [9.486, 7.777, 16.346], [6.167, 10.124, 14.666], [0.812, 3.961, 15.553], [0.399, 5.806, 15.583], [7.716, 5.699, 18.139], [2.614, 4.246, 15.967], [3.033, 6.444, 18.907], [7.383, 3.49, 13.084], [8.452, 7.447, 14.445], [7.307, 2.857, 17.911], [0.816, 2.697, 14.3], [2.664, 4.71, 19.022], [7.532, 8.91, 15.195], [1.04, 7.65, 16.392], [9.853, 3.632, 16.771], [8.975, 2.018, 17.779], [6.908, 5.073, 13.804], [3.783, 9.032, 12.286], [3.428, 0.689, 16.305], [5.185, 5.227, 14.276]]}, "run_times": ["melt and quench of 2 cells with the learned potential PET-MAD, 64 runs (166 atoms): 2,062 to 4,913 s each on 4 vCPUs (AMD EPYC, Intel Xeon).", "r²SCAN relaxation, 128 runs (166 atoms): 105 to 1,262 s each on 16 vCPUs (AMD EPYC, Intel Xeon).", "HSE06 single point, 4 runs (166 atoms): 441 to 734 s each on 16 vCPUs (AMD EPYC)."]}